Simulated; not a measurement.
{"formula": "Mg2GeO4", "space_group": "Pnma", "property": "thermal expansion", "method": {"name": "the quasi-harmonic approximation to first order (Grüneisen's relation), by finite displacements in r²SCAN", "program": "The DFT code for the forces and stresses, with our own scripts for the phonons and their sums", "known_error": "In our test of r²SCAN on 31 insulators without moments, mostly simple and all bonded in three dimensions, the mean coefficient near 300 K was typically 9% from the measured one, and nine in ten were within 20%, while the seven whose axes were compared, all uniaxial, were typically 1 × 10⁻⁶/K off along an axis and 4 at worst, which a crystal that expands more may exceed."}, "notes": ["The phonons are frozen waves at 2 special wavevectors, in supercells of up to 56 atoms, with the crystal pulled and pushed by up to 0.8%.", "The modes and the stiffness are kept as at 0 K, so above 300 K a real crystal's coefficient usually rises further than these do.", "The full quasi-harmonic approximation, which lets the crystal soften as it swells and here, as a simplification, takes each frequency as a straight line in the strain, tends to overshoot in insulators.", "The listed modes are at the volume of 0 K, and their Grüneisen parameters are for pressure from all sides. A single mode's is less sure than a group's, above all at a low frequency.", "Left out are defects, melting and other changes of phase, and any anharmonicity beyond the modes' shift with strain.", "A mean coefficient is over the directions, and at one temperature unless a range is named. The bulk moduli are Reuss's bound. Those at 0 and 300 K are the static lattice's at those temperatures' volumes, so they have only the softening that comes from swelling. The modes are grouped by frequency, and their Grüneisen parameters are weighted by heat capacity. Those, the thermal pressures and any compliances are at the volume of 0 K with zero-point motion, and the mean coefficient is the thermal pressure over three times the modulus there.", "Wavevectors q are in the reciprocal axes of the conventional cell.", "The remaining notes are on the crystal's structure and ground state.", "A real form can lie above another if it is made at high pressure or temperature. DFT can also misrank two forms, as r²SCAN puts rutile above anatase, and hcp Co above bcc.", "The gap in r²SCAN is typically 20 to 30% too narrow, by our tests."], "caution": "Some of these results are doubtful; see the notes after them.", "values": {"mean_linear_expansion_at_300_K_1e-6_per_K": 9.7, "expansion_by_axis_at_300_K_1e-6_per_K": {"a": 12.8, "b": 9.8, "c": 6.6}, "thermal_pressure_by_axis_at_300_K_MPa_per_K": {"a": 3.4, "b": 3.3, "c": 3.5}, "compliances_at_0_K_per_TPa": {"S11": 6.13, "S22": 5.32, "S33": 3.5, "S12": -1.55, "S13": -0.9, "S23": -0.73}, "mean_linear_expansion_by_temperature_1e-6_per_K": {"100 K": 3.1, "200 K": 7.5, "300 K": 9.7, "400 K": 10.8, "500 K": 11.4, "700 K": 12.0, "1000 K": 12.4, "1300 K": null}, "mean_linear_expansion_from_300_to_1000_K_1e-6_per_K": 11.7, "fully_quasi_harmonic_expansion_at_300_K_1e-6_per_K": 10.1, "mean_gruneisen_parameter_at_300_K": 1.24, "mean_frequency_by_third_of_the_modes_cm-1": {"lowest": 196, "middle": 370, "highest": 639}, "gruneisen_parameter_by_third_of_the_modes": {"lowest": 1.2, "middle": 1.5, "highest": 0.8}, "part_of_mean_expansion_by_third_of_the_modes_1e-6_per_K": {"lowest": 4.0, "middle": 4.2, "highest": 1.5}, "thermal_pressure_at_300_K_MPa_per_K": 3.4, "zero_point_swelling_percent_of_volume": 1.0, "volume_at_300_K_Å3_per_atom": 11.04, "density_at_300_K_g_per_cm3": 3.98, "static_bulk_modulus_GPa": 121, "bulk_modulus_at_0_K_GPa": 117, "bulk_modulus_at_300_K_GPa": 115, "heat_capacity_at_constant_pressure_at_300_K_J_per_K_mol_atoms": 18.4, "specific_heat_at_300_K_J_per_g_K": 0.694, "calculated_wavevectors": [{"at": "q = (1/2, 0, 0)", "percent_of_zone": 50.0, "modes_as_cm-1_and_gruneisen_parameter": [[55, 2.9], [55, 2.9], [67, 1.4], [67, 1.4], [104, 1.7], [104, 1.7], [138, 1.4], [138, 1.4], [164, 0.5], [164, 0.5], [173, -0.11], [173, -0.11], [195, 1.07], [195, 1.07], [217, 1.89], [217, 1.89], [227, 0.76], [227, 0.76], [249, 0.92], [249, 0.92], [260, 1.95], [260, 1.95], [268, 1.42], [268, 1.42], [274, 2.42], [274, 2.42], [281, 2.25], [281, 2.25], [294, 1.33], [294, 1.33], [315, 1.41], [315, 1.41], [338, 1.43], [338, 1.43], [348, 1.15], [348, 1.15], [354, 1.44], [354, 1.44], [357, 1.1], [357, 1.1], [378, 1.19], [378, 1.19], [384, 1.64], [384, 1.64], [395, 1.56], [395, 1.56], [398, 1.61], [398, 1.61], [399, 1.7], [399, 1.7], [424, 1.37], [424, 1.37], [430, 1.66], [430, 1.66], [451, 1.43], [451, 1.43], [457, 1.34], [457, 1.34], [473, 1.0], [473, 1.0], [483, 1.06], [483, 1.06], [505, 0.74], [505, 0.74], [513, 0.96], [513, 0.96], [527, 1.09], [527, 1.09], [674, 0.59], [674, 0.59], [699, 0.53], [699, 0.53], [720, 0.47], [720, 0.47], [751, 0.59], [751, 0.59], [758, 0.61], [758, 0.61], [775, 0.67], [775, 0.67], [787, 0.85], [787, 0.85], [798, 0.72], [798, 0.72]]}, {"at": "q = (1/2, 0, 1/2)", "percent_of_zone": 50.0, "modes_as_cm-1_and_gruneisen_parameter": [[115, 0.1], [115, 0.1], [124, 1.3], [124, 1.3], [136, -0.1], [136, -0.1], [140, 0.8], [140, 0.8], [153, -0.4], [153, -0.4], [179, 0.99], [179, 0.99], [199, 1.44], [199, 1.44], [205, 0.56], [205, 0.56], [231, 0.82], [231, 0.82], [245, 2.04], [245, 2.04], [261, 2.01], [261, 2.01], [262, 1.96], [262, 1.96], [270, 1.59], [270, 1.59], [286, 1.05], [286, 1.05], [301, 1.63], [301, 1.63], [305, 1.69], [305, 1.69], [306, 1.56], [306, 1.56], [333, 1.85], [333, 1.85], [349, 1.9], [349, 1.9], [357, 1.9], [357, 1.9], [363, 1.86], [363, 1.86], [366, 1.06], [366, 1.06], [371, 1.65], [371, 1.65], [386, 0.87], [386, 0.87], [389, 1.85], [389, 1.85], [412, 1.61], [412, 1.61], [430, 1.49], [430, 1.49], [438, 1.25], [438, 1.25], [470, 1.16], [470, 1.16], [483, 0.98], [483, 0.98], [485, 1.26], [485, 1.26], [488, 0.86], [488, 0.86], [521, 1.12], [521, 1.12], [560, 0.97], [560, 0.97], [690, 0.6], [690, 0.6], [702, 0.57], [702, 0.57], [706, 0.51], [706, 0.51], [710, 0.51], [710, 0.51], [761, 0.55], [761, 0.55], [763, 0.53], [763, 0.53], [811, 0.82], [811, 0.82], [832, 0.79], [832, 0.79]]}]}, "measured": ["The measured bulk modulus is 124.6 GPa, with the pressure derivative fixed at a computed 3.86, at room temperature, by x-ray diffraction under pressure, on a powder (Valli Divya et al., arXiv:2309.11336, 2023).", "Measured: bulk modulus 120 GPa (olivine, single crystal, 298 K, adiabatic).", "Measured: bulk modulus 124.6 GPa (powder, synchrotron XRD in a diamond-anvil cell).", "Measured: bulk modulus 122.6 GPa (olivine, 298 K).", "Measured: density 4.029 g/cm³ (olivine, single crystal, 298 K).", "Measured: density 4.04 g/cm³ (olivine).", "Measured on Mg2GeO4 (Fd-3m): volume 10.01 Å³/atom (diffraction)."], "structure": {"cell": {"a": 10.292, "b": 6.023, "c": 4.913}, "sites": [["Mg", "4a", 0, 0, 0], ["Mg", "4c", 0.2243, 0.25, 0.4928], ["Ge", "4c", 0.4053, 0.25, 0.9356], ["O", "4c", 0.06, 0.25, 0.7292], ["O", "4c", 0.4082, 0.25, 0.2883], ["O", "8d", 0.1647, 0.521, 0.2661]], "relaxed_in": "r²SCAN", "starting_structure": "a calculated one from the Materials Project"}, "ground_state": {"method": "r²SCAN", "program": "dft", "energy_above_hull_meV_per_atom": 18, "magnetic_order": "none"}, "notes_on_the_results": {"notes": ["As a check, a set that samples the zone more coarsely (one special wavevector, in a supercell of 56 atoms) gives a mean coefficient of 9.7 × 10⁻⁶/K and a mean Grüneisen parameter of 1.24, both at 300 K. Along an axis the two sets' coefficients differ by up to 1.7 × 10⁻⁶/K. Both sets were chosen by the learned potentials PET-OMAD and PET-MAD, which give 9.0 and 9.9 × 10⁻⁶/K for the mean coefficient at 300 K, on structures that the potentials relaxed and DFT didn't.", "By 1300 K its length along an axis has changed by over 1.7%, beyond which this first-order theory isn't trusted. At face value, and if the crystal stays solid, its mean coefficient is 12.5 × 10⁻⁶/K at 1300 K, which isn't counted as a result.", "In the coarser set of wavevectors, the Grüneisen parameters of the groups of modes differ by up to 0.14, and their mean frequencies by up to 3%.", "Modes with a negative Grüneisen parameter cancel under 1% of what the rest adds to the mean coefficient. In the coarser set that share is 0%.", "In DFT the crystal has no imaginary mode at the wavevectors that were calculated for these numbers, near the volume that zero-point motion gives it. It is stable throughout the zone in the learned potentials PET-OMAD, PET-MAD and PET-OMat, on structures that the potentials relaxed and DFT didn't.", "A separate calculation of its harmonic spectrum, by frozen waves, found no imaginary mode at its own wavevectors.", "The remaining notes are on the crystal's structure and ground state.", "The crystal lies 18 meV per atom above another structure of this formula, a measured one (COD 9010486) in space group Fd-3m."]}, "run_times": {"this_property": ["The learned potential PET-OMAD, relaxation, and quasi-harmonic phonons in supercells (28-atom unit cell): 9.5 min on 4 vCPUs (AMD EPYC).", "The learned potential PET-MAD, relaxation, and quasi-harmonic phonons in supercells (28-atom unit cell): 13 min on 4 vCPUs (AMD EPYC).", "The learned potential PET-OMat, relaxation, and quasi-harmonic phonons in supercells (28-atom unit cell): 9.5 min on 4 vCPUs (AMD EPYC).", "r²SCAN single point, 38 runs (28 atoms, 105 k-points): 19 to 28 s each on 4 vCPUs (AMD EPYC), summing to 13 min.", "r²SCAN single point, 228 runs (56 atoms): from 11 s to 24 s (both of those: 16 k-points) on 16 vCPUs, summing to 61 min.", "Together these used 19 vCPU-hours."]}}